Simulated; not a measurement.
{"material": "amorphous In₅₈Ge₂₃Mg₁₉ oxide", "nominal_atomic_percent": {"Ge": 9.13, "In": 23.02, "Mg": 7.54, "O": 60.32}, "how_its_cells_were_made": "The learned potential PET-MAD-S 1.6 cooled 6 melts of about 99 atoms (starting temperature 3500 to 3800 K) at 77 to 84 K/ps, with its pressure corrected to DFT's, to 45% of their starting temperature, and then to 300 K in a few ps. VASP, in r²SCAN+rVV10 without spin, then relaxed each glass's atoms and volume at 0 K. Springs kept the hot anions from pairing. So fast a quench leaves more disorder than a real glass has, and the composition may really crystallise or unmix.", "cell": "Number 2 of 6. One cell's values scatter about the glass's.", "atoms_in_the_cell": {"Ge": 9, "In": 22, "Mg": 7, "O": 58}, "structure": {"method": "A learned potential's quench, last relaxed in r²SCAN+rVV10 by our DFT code.", "cubic_cell_side_angstrom": 10.859, "positions_angstrom": {"Ge": [[9.46, 9.93, 4.31], [10.29, 0.48, 8.93], [2.14, 5.3, 8.11], [2.08, 8.22, 2.0], [10.24, 8.06, 6.68], [3.41, 1.19, 9.97], [9.22, 8.44, 1.5], [1.16, 10.61, 0.44], [5.37, 8.11, 8.63]], "In": [[1.13, 2.55, 7.59], [9.62, 5.68, 8.58], [4.06, 10.74, 3.66], [6.35, 1.4, 0.73], [2.85, 7.98, 6.4], [1.15, 2.17, 4.2], [6.89, 6.02, 0.51], [0.63, 5.3, 5.11], [4.39, 10.84, 6.85], [3.51, 5.79, 3.4], [9.11, 3.75, 2.57], [7.68, 10.36, 7.29], [5.48, 8.69, 1.55], [0.63, 5.7, 1.57], [5.88, 8.04, 5.14], [5.42, 3.37, 8.88], [3.87, 2.88, 2.2], [3.82, 5.97, 0.12], [8.63, 3.2, 10.33], [6.8, 1.33, 4.39], [8.84, 3.05, 6.04], [3.9, 3.24, 5.68]], "Mg": [[0.71, 2.81, 10.79], [9.6, 0.86, 2.04], [7.68, 9.67, 10.4], [6.52, 4.85, 3.7], [6.71, 5.47, 6.7], [1.26, 10.64, 5.97], [8.84, 6.54, 3.95]], "O": [[10.86, 3.47, 6.03], [9.06, 9.27, 5.96], [10.13, 7.12, 0.91], [8.33, 0.13, 3.54], [4.99, 6.56, 1.94], [9.17, 10.07, 0.91], [0.49, 10.21, 9.73], [5.53, 3.9, 6.9], [8.39, 4.62, 7.29], [5.44, 4.69, 10.53], [5.82, 7.06, 7.32], [5.52, 1.48, 2.66], [7.07, 6.33, 4.89], [2.2, 1.63, 5.97], [3.49, 9.16, 2.26], [2.86, 3.8, 7.52], [4.86, 1.36, 5.28], [5.76, 9.4, 3.52], [1.98, 2.1, 9.53], [10.18, 2.23, 3.42], [8.26, 2.19, 1.29], [6.92, 2.23, 9.7], [2.89, 10.66, 0.02], [9.64, 7.68, 8.25], [0.92, 8.84, 6.65], [7.68, 3.34, 4.3], [0.83, 9.41, 1.68], [4.76, 4.09, 3.76], [7.76, 5.34, 2.3], [6.1, 9.88, 6.09], [0.06, 0.7, 7.32], [6.71, 9.22, 8.76], [8.27, 5.19, 10.03], [0.46, 1.22, 1.02], [4.06, 6.99, 5.03], [7.55, 8.0, 0.92], [3.93, 8.98, 7.96], [10.0, 6.72, 5.6], [10.41, 4.06, 0.79], [8.69, 10.74, 9.03], [3.1, 9.91, 5.44], [9.25, 8.41, 3.32], [1.69, 6.24, 6.69], [6.05, 10.31, 0.4], [0.63, 4.69, 8.82], [4.42, 1.24, 8.52], [10.22, 2.22, 9.36], [2.71, 1.4, 3.03], [7.87, 1.28, 6.25], [10.34, 5.3, 3.38], [2.1, 7.11, 0.63], [5.26, 7.53, 10.31], [3.25, 6.21, 9.0], [0.18, 10.59, 4.34], [2.25, 4.15, 4.45], [1.7, 7.0, 3.24], [2.72, 4.59, 1.55], [4.35, 2.23, 0.19]]}}, "density": {"method": "The volume that VASP's r²SCAN+rVV10 gave after the learned potential's quench.", "known_error": "It was 4% from the measured density (root mean square) in 45 oxide glasses and dense films.", "g_per_cm3": 5.55}, "thermal_conductivity": {"method": "Calculated by the harmonic theory of Allen and Feldman, in r²SCAN+rVV10 without spin, by our plane-wave PAW DFT code. That relaxed the cell's atoms again at its volume, to 0.003 eV/Å, and found its force constants by perturbation theory, at 500 eV and Γ. They were interpolated to 4×4×4 wavevectors, with the long-ranged forces of the Born charges. A mode's diffusivity sums its couplings to the others by the heat flux, and we gave that sum's delta function a Gaussian's standard deviation of 1.1 meV, which is four spacings of the lower half of the modes. The modes have Bose–Einstein statistics, and the structure is frozen at every temperature. Anharmonicity, the long free paths of sound waves, any electrons' heat and a film's interfaces are left out.", "known_error": "It usually reads low, and it failed its check on films. For about 55 bulk oxide glasses at room temperature, it gave a median 0.8 of the measured value, and 0.65 to 1.1 for eight in ten. About a quarter of those were measured as diffusivities, which we multiplied by our own heat capacities. For 19 oxide and nitride films the median was 0.8 too, but that range was 0.5 to 1.6, and it predicted the changes between one laboratory's films no better than assuming none. In–Zn and In–Ga–Zn oxides read 0.45 to 0.75, and no oxide of Hf or Zr could be checked. Other temperatures are nearly unchecked, and the cold values can be much lower still, as Si₃N₄'s was at 100 K.", "at_300_k_w_per_m_k": 0.709, "along_x_y_and_z_at_300_k_w_per_m_k": [0.708, 0.724, 0.695], "by_temperature_w_per_m_k": {"100 K": 0.412, "150 K": 0.535, "200 K": 0.617, "250 K": 0.671, "300 K": 0.709, "400 K": 0.754, "500 K": 0.779, "600 K": 0.793}}, "dielectric_response": {"method": "Perturbation theory in r²SCAN+rVV10 by our DFT code, on a shifted 2×2×2 mesh, with the ions' part from the harmonic modes at Γ. One soft mode can dominate that part in a cell.", "known_error": "These weren't themselves checked against measurements. In 356 oxide cells both constants were a median 2% above those of a method in VASP, whose static constant erred by about 25% against measured oxides. That one was 1.6 to 1.8 times too high for five of nine films with much La or Zr, and only 0.4 to 0.6 of the four highest measured constants, those of Nb₂O₅, SrTa₂O₆, LaLuO₃ and a bismuth borate.", "electronic_dielectric_constant": 3.78, "static_dielectric_constant": 12.1, "mean_born_charges_e": {"Ge": 3.29, "In": 3.18, "Mg": 2.06, "O": -1.97}}, "run_times": ["r²SCAN+rVV10 relaxation, perturbation theory with a field and Allen–Feldman sums in our DFT code (96 atoms): 513 s on 16 vCPUs (AMD EPYC)."]}